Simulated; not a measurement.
{"material": "amorphous Zr₀.₆Ti₀.₄O₂ on GaN", "family": "amorphous insulators on GaN and silicon carbide", "design": {"channel": "GaN", "host": "Zr", "guest": "Ti", "share": 0.4, "nitrogen": 0}, "what": "one periodic stack of amorphous Zr₀.₆Ti₀.₄O₂ and GaN(0001), with two interfaces", "formula": "Ga120Ti14Zr21H18N120O79", "method": "Quenched from the melt with the learned potential PET-MAD, and partly relaxed in r²SCAN with the channel's inner planes held. The barriers use this stack's line-up, HSE06 edges for the channel, and dielectric-dependent PBE0 edges for the vibrating glass. The channel is two mirrored halves, whose backs are capped with hydrogen and face each other across a gap.", "check_against_measurements": {"summary": "Barriers for holes were compared with 18 photoemission values from three groups, mostly of simple oxides on GaN. A change of insulator within one group's values was 0.63 eV off, against 1.03 eV for predicting no change, but among the metal oxides alone it was hardly better than predicting no change. Barriers for electrons failed the same check (1.6 eV off, no better than no change), and oxynitrides, the interface's own dipole and the other properties are unchecked.", "properties": {"barrier for holes": {"bar": "missed, with an error in a change of 0.63 eV, where 0.5 was allowed and predicting no change gives 1.03", "least_change_taken_as_resolved": "0.65 eV"}}, "failed": {"barrier for electrons": "an error in a change of 1.63 eV, against a bar of 0.50 and 1.60 for predicting no change"}}, "known_limit": "Against 12 measured cases on GaN and SiC, ten of this method's conduction edges were within about 0.8 eV, as often high as low. MgO's was about 3 eV too low, and that of an oxide of Al and Ti 1.5 eV too high. So a change in the barrier for electrons between insulators was no better than predicting none.", "caveats": ["By our own rule, a cell is partly crystallised if its cations' strongest Bragg peak is over half a perfect crystal's. Glassy ones have 0.15 to 0.4 of it, and some lie between.", "The hybrid's gaps of these glasses can miss those of real films by about 2 eV either way. Silica's is 9.9 eV against a measured 8.9 (Afanas'ev and Stesmans, 2000), and MgO's barriers on GaN are 2.3 eV for holes and 0.1 for electrons, against a measured 1.2 and 2.8 (Supardan and colleagues, 2019)."], "against_photoemission": "This very pair wasn't compared. In the check's ZrO₂ on GaN, the insulator's conduction edge over the channel's valence edge is 0.32 eV below one group's measured value, and the barrier for holes is 0.75 eV above one group's measured value. This design may miss by another amount.", "quench_ps": 13.8, "partly_crystallised": false, "strongest_bragg_peak_of_the_cations": 0.282, "barriers_ev": {"electrons": 0.771, "holes": 1.07}, "r2scan_gap_at_one_k_point_ev": 2.398, "largest_force_left_ev_angstrom": 0.028, "structure_from_learned_potential": {"lattice_angstrom": [[9.567, 5.524, 0.0], [-9.567, 5.524, 0.0], [0.0, 0.0, 44.407]], "sites_fractional": [["Ga", 0.0006, 0.4988, 0.6317], ["Ga", 0.1704, 0.8414, 0.6322], ["Ga", 0.9961, 0.9973, 0.6302], ["Ga", 0.1642, 0.3333, 0.6312], ["Ga", 0.3309, 0.667, 0.6317], ["Ga", 0.3362, 0.1729, 0.6332], ["Ga", 0.4979, 0.502, 0.632], ["Ga", 0.663, 0.8309, 0.6301], ["Ga", 0.4982, 0.0009, 0.6329], ["Ga", 0.6708, 0.3423, 0.6329], ["Ga", 0.8421, 0.6671, 0.634], ["Ga", 0.8293, 0.1642, 0.6295], ["N", 0.1649, 0.67, 0.6185], ["N", 0.3358, 0.0069, 0.6173], ["N", 0.1661, 0.1658, 0.6183], ["N", 0.3303, 0.4992, 0.617], ["N", 0.4979, 0.8349, 0.6171], ["N", 0.501, 0.3366, 0.6178], ["N", 0.6717, 0.6659, 0.6187], ["N", 0.83, 0.9985, 0.6164], ["N", 0.6647, 0.1706, 0.6185], ["N", 0.8378, 0.5025, 0.617], ["N", 0.0011, 0.834, 0.6169], ["N", 0.9978, 0.3317, 0.6167], ["Ga", 0.1663, 0.6673, 0.5739], ["Ga", 0.3337, 0.0012, 0.5737], ["Ga", 0.1673, 0.1665, 0.5737], ["Ga", 0.3331, 0.4999, 0.5733], ["Ga", 0.4993, 0.8338, 0.5734], ["Ga", 0.5001, 0.3335, 0.5738], ["Ga", 0.668, 0.666, 0.574], ["Ga", 0.8329, 0.9996, 0.5727], ["Ga", 0.6656, 0.1673, 0.5738], ["Ga", 0.8339, 0.5006, 0.5735], ["Ga", 0.9999, 0.8325, 0.5734], ["Ga", 0.0, 0.3335, 0.573], ["N", 0.0, 0.5, 0.5589], ["N", 0.1667, 0.8333, 0.5589], ["N", 0.0, 0.0, 0.5589], ["N", 0.1667, 0.3333, 0.5589], ["N", 0.3333, 0.6667, 0.5589], ["N", 0.3333, 0.1667, 0.5589], ["N", 0.5, 0.5, 0.5589], ["N", 0.6667, 0.8333, 0.5589], ["N", 0.5, 0.0, 0.5589], ["N", 0.6667, 0.3333, 0.5589], ["N", 0.8333, 0.6667, 0.5589], ["N", 0.8333, 0.1667, 0.5589], ["Ga", 0.0, 0.5, 0.5149], ["Ga", 0.1667, 0.8333, 0.5149], ["Ga", 0.0, 0.0, 0.5149], ["Ga", 0.1667, 0.3333, 0.5149], ["Ga", 0.3333, 0.6667, 0.5149], ["Ga", 0.3333, 0.1667, 0.5149], ["Ga", 0.5, 0.5, 0.5149], ["Ga", 0.6667, 0.8333, 0.5149], ["Ga", 0.5, 0.0, 0.5149], ["Ga", 0.6667, 0.3333, 0.5149], ["Ga", 0.8333, 0.6667, 0.5149], ["Ga", 0.8333, 0.1667, 0.5149], ["N", 0.1667, 0.6667, 0.5004], ["N", 0.3333, 1.0, 0.5004], ["N", 0.1667, 0.1667, 0.5004], ["N", 0.3333, 0.5, 0.5004], ["N", 0.5, 0.8333, 0.5004], ["N", 0.5, 0.3333, 0.5004], ["N", 0.6667, 0.6667, 0.5004], ["N", 0.8333, 1.0, 0.5004], ["N", 0.6667, 0.1667, 0.5004], ["N", 0.8333, 0.5, 0.5004], ["N", 0.0, 0.8333, 0.5004], ["N", 1.0, 0.3333, 0.5004], ["Ga", 0.1667, 0.6667, 0.4564], ["Ga", 0.3333, 1.0, 0.4564], ["Ga", 0.1667, 0.1667, 0.4564], ["Ga", 0.3333, 0.5, 0.4564], ["Ga", 0.5, 0.8333, 0.4564], ["Ga", 0.5, 0.3333, 0.4564], ["Ga", 0.6667, 0.6667, 0.4564], ["Ga", 0.8333, 1.0, 0.4564], ["Ga", 0.6667, 0.1667, 0.4564], ["Ga", 0.8333, 0.5, 0.4564], ["Ga", 0.0, 0.8333, 0.4564], ["Ga", 1.0, 0.3333, 0.4564], ["N", 0.0, 0.5, 0.442], ["N", 0.1667, 0.8333, 0.442], ["N", 0.0, 0.0, 0.442], ["N", 0.1667, 0.3333, 0.442], ["N", 0.3333, 0.6667, 0.442], ["N", 0.3333, 0.1667, 0.442], ["N", 0.5, 0.5, 0.442], ["N", 0.6667, 0.8333, 0.442], ["N", 0.5, 0.0, 0.442], ["N", 0.6667, 0.3333, 0.442], ["N", 0.8333, 0.6667, 0.442], ["N", 0.8333, 0.1667, 0.442], ["Ga", 0.0, 0.5, 0.3979], ["Ga", 0.1667, 0.8333, 0.3979], ["Ga", 0.0, 0.0, 0.3979], ["Ga", 0.1667, 0.3333, 0.3979], ["Ga", 0.3333, 0.6667, 0.3979], ["Ga", 0.3333, 0.1667, 0.3979], ["Ga", 0.5, 0.5, 0.3979], ["Ga", 0.6667, 0.8333, 0.3979], ["Ga", 0.5, 0.0, 0.3979], ["Ga", 0.6667, 0.3333, 0.3979], ["Ga", 0.8333, 0.6667, 0.3979], ["Ga", 0.8333, 0.1667, 0.3979], ["N", 0.1667, 0.6667, 0.3835], ["N", 0.3333, 1.0, 0.3835], ["N", 0.1667, 0.1667, 0.3835], ["N", 0.3333, 0.5, 0.3835], ["N", 0.5, 0.8333, 0.3835], ["N", 0.5, 0.3333, 0.3835], ["N", 0.6667, 0.6667, 0.3835], ["N", 0.8333, 1.0, 0.3835], ["N", 0.6667, 0.1667, 0.3835], ["N", 0.8333, 0.5, 0.3835], ["N", 0.0, 0.8333, 0.3835], ["N", 1.0, 0.3333, 0.3835], ["H", 0.3333, 1.0, 0.3605], ["H", 0.1667, 0.1667, 0.3605], ["H", 0.3333, 0.5, 0.3605], ["H", 0.5, 0.8333, 0.3605], ["H", 0.6667, 0.6667, 0.3605], ["H", 0.6667, 0.1667, 0.3605], ["H", 0.8333, 0.5, 0.3605], ["H", 0.0, 0.8333, 0.3605], ["H", 1.0, 0.3333, 0.3605], ["Ga", 0.0002, 0.4981, 0.0001], ["Ga", 0.1674, 0.8336, 0.0025], ["Ga", 0.9959, 0.9901, 0.9997], ["Ga", 0.1633, 0.3304, 0.9994], ["Ga", 0.3311, 0.6652, 1.0], ["Ga", 0.3307, 0.1666, 0.9992], ["Ga", 0.4972, 0.4974, 0.9982], ["Ga", 0.6641, 0.8286, 0.0011], ["Ga", 0.4983, 0.9997, 0.0002], ["Ga", 0.6618, 0.3294, 0.0003], ["Ga", 0.8323, 0.6617, 0.0003], ["Ga", 0.8333, 0.1605, 0.9996], ["N", 0.1655, 0.6646, 0.0149], ["N", 0.3331, 0.0025, 0.015], ["N", 0.1615, 0.1614, 0.0133], ["N", 0.3312, 0.4977, 0.0136], ["N", 0.4981, 0.8327, 0.0143], ["N", 0.495, 0.332, 0.0146], ["N", 0.6635, 0.6618, 0.0143], ["N", 0.8321, 0.995, 0.0145], ["N", 0.6687, 0.1648, 0.0138], ["N", 0.832, 0.4936, 0.0144], ["N", 0.9975, 0.8275, 0.0153], ["N", 0.9974, 0.3296, 0.014], ["Ga", 0.1666, 0.6661, 0.0587], ["Ga", 0.3338, 0.0012, 0.0587], ["Ga", 0.1662, 0.1659, 0.0579], ["Ga", 0.3336, 0.4997, 0.0579], ["Ga", 0.4998, 0.8335, 0.0584], ["Ga", 0.4991, 0.3335, 0.0583], ["Ga", 0.6659, 0.6654, 0.0582], ["Ga", 0.8335, 0.9996, 0.0584], ["Ga", 0.6674, 0.1668, 0.0581], ["Ga", 0.8334, 0.499, 0.0583], ["Ga", 0.9993, 0.8326, 0.0588], ["Ga", 0.9997, 0.3329, 0.0582], ["N", 0.0, 0.5, 0.0729], ["N", 0.1667, 0.8333, 0.0729], ["N", 0.0, 0.0, 0.0729], ["N", 0.1667, 0.3333, 0.0729], ["N", 0.3333, 0.6667, 0.0729], ["N", 0.3333, 0.1667, 0.0729], ["N", 0.5, 0.5, 0.0729], ["N", 0.6667, 0.8333, 0.0729], ["N", 0.5, 0.0, 0.0729], ["N", 0.6667, 0.3333, 0.0729], ["N", 0.8333, 0.6667, 0.0729], ["N", 0.8333, 0.1667, 0.0729], ["Ga", 0.0, 0.5, 0.117], ["Ga", 0.1667, 0.8333, 0.117], ["Ga", 0.0, 0.0, 0.117], ["Ga", 0.1667, 0.3333, 0.117], ["Ga", 0.3333, 0.6667, 0.117], ["Ga", 0.3333, 0.1667, 0.117], ["Ga", 0.5, 0.5, 0.117], ["Ga", 0.6667, 0.8333, 0.117], ["Ga", 0.5, 0.0, 0.117], ["Ga", 0.6667, 0.3333, 0.117], ["Ga", 0.8333, 0.6667, 0.117], ["Ga", 0.8333, 0.1667, 0.117], ["N", 0.1667, 0.6667, 0.1314], ["N", 0.3333, 1.0, 0.1314], ["N", 0.1667, 0.1667, 0.1314], ["N", 0.3333, 0.5, 0.1314], ["N", 0.5, 0.8333, 0.1314], ["N", 0.5, 0.3333, 0.1314], ["N", 0.6667, 0.6667, 0.1314], ["N", 0.8333, 1.0, 0.1314], ["N", 0.6667, 0.1667, 0.1314], ["N", 0.8333, 0.5, 0.1314], ["N", 0.0, 0.8333, 0.1314], ["N", 1.0, 0.3333, 0.1314], ["Ga", 0.1667, 0.6667, 0.1755], ["Ga", 0.3333, 1.0, 0.1755], ["Ga", 0.1667, 0.1667, 0.1755], ["Ga", 0.3333, 0.5, 0.1755], ["Ga", 0.5, 0.8333, 0.1755], ["Ga", 0.5, 0.3333, 0.1755], ["Ga", 0.6667, 0.6667, 0.1755], ["Ga", 0.8333, 1.0, 0.1755], ["Ga", 0.6667, 0.1667, 0.1755], ["Ga", 0.8333, 0.5, 0.1755], ["Ga", 0.0, 0.8333, 0.1755], ["Ga", 1.0, 0.3333, 0.1755], ["N", 0.0, 0.5, 0.1899], ["N", 0.1667, 0.8333, 0.1899], ["N", 0.0, 0.0, 0.1899], ["N", 0.1667, 0.3333, 0.1899], ["N", 0.3333, 0.6667, 0.1899], ["N", 0.3333, 0.1667, 0.1899], ["N", 0.5, 0.5, 0.1899], ["N", 0.6667, 0.8333, 0.1899], ["N", 0.5, 0.0, 0.1899], ["N", 0.6667, 0.3333, 0.1899], ["N", 0.8333, 0.6667, 0.1899], ["N", 0.8333, 0.1667, 0.1899], ["Ga", 0.0, 0.5, 0.2339], ["Ga", 0.1667, 0.8333, 0.2339], ["Ga", 0.0, 0.0, 0.2339], ["Ga", 0.1667, 0.3333, 0.2339], ["Ga", 0.3333, 0.6667, 0.2339], ["Ga", 0.3333, 0.1667, 0.2339], ["Ga", 0.5, 0.5, 0.2339], ["Ga", 0.6667, 0.8333, 0.2339], ["Ga", 0.5, 0.0, 0.2339], ["Ga", 0.6667, 0.3333, 0.2339], ["Ga", 0.8333, 0.6667, 0.2339], ["Ga", 0.8333, 0.1667, 0.2339], ["N", 0.1667, 0.6667, 0.2484], ["N", 0.3333, 1.0, 0.2484], ["N", 0.1667, 0.1667, 0.2484], ["N", 0.3333, 0.5, 0.2484], ["N", 0.5, 0.8333, 0.2484], ["N", 0.5, 0.3333, 0.2484], ["N", 0.6667, 0.6667, 0.2484], ["N", 0.8333, 1.0, 0.2484], ["N", 0.6667, 0.1667, 0.2484], ["N", 0.8333, 0.5, 0.2484], ["N", 0.0, 0.8333, 0.2484], ["N", 1.0, 0.3333, 0.2484], ["H", 0.3333, 1.0, 0.2713], ["H", 0.1667, 0.1667, 0.2713], ["H", 0.3333, 0.5, 0.2713], ["H", 0.5, 0.8333, 0.2713], ["H", 0.6667, 0.6667, 0.2713], ["H", 0.6667, 0.1667, 0.2713], ["H", 0.8333, 0.5, 0.2713], ["H", 0.0, 0.8333, 0.2713], ["H", 1.0, 0.3333, 0.2713], ["Ti", 0.034, 0.8659, 0.6972], ["O", 0.9594, 0.9618, 0.6714], ["O", 0.791, 0.3289, 0.9176], ["O", 0.1861, 0.897, 0.6725], ["O", 0.4057, 0.4593, 0.8402], ["Ti", 0.9189, 0.6083, 0.8005], ["Zr", 0.6702, 0.5069, 0.9325], ["O", 0.0313, 0.5029, 0.9581], ["O", 0.158, 0.0314, 0.7165], ["O", 0.8653, 0.8323, 0.7224], ["O", 0.8674, 0.8803, 0.883], ["O", 0.4777, 0.1972, 0.8456], ["Zr", 0.2639, 0.4759, 0.8676], ["O", 0.9739, 0.9437, 0.9585], ["O", 0.0292, 0.5303, 0.8285], ["O", 0.1656, 0.0916, 0.8451], ["Zr", 0.7023, 0.2591, 0.7549], ["O", 0.3771, 0.2943, 0.7339], ["O", 0.5631, 0.1154, 0.9005], ["O", 0.0898, 0.5549, 0.7394], ["O", 0.8702, 0.6455, 0.8407], ["O", 0.8534, 0.7006, 0.7802], ["O", 0.9743, 0.1502, 0.7172], ["O", 0.3335, 0.681, 0.9584], ["O", 0.6146, 0.3197, 0.9601], ["Zr", 0.3774, 0.0538, 0.7019], ["O", 0.5566, 0.222, 0.7198], ["O", 0.5718, 0.9927, 0.8514], ["O", 0.4894, 0.4997, 0.9554], ["O", 0.6429, 0.8383, 0.7278], ["O", 0.5493, 0.5164, 0.7847], ["Ti", 0.1267, 0.9438, 0.931], ["Zr", 0.1952, 0.2261, 0.7076], ["Zr", 0.8109, 0.9612, 0.7005], ["O", 0.317, 0.9322, 0.739], ["Ti", 0.7633, 0.6973, 0.8718], ["O", 0.3395, 0.6624, 0.8426], ["Zr", 0.7194, 0.9482, 0.8634], ["O", 0.1378, 0.729, 0.8616], ["O", 0.3484, 0.7735, 0.9058], ["Ti", 0.4797, 0.1566, 0.9365], ["O", 0.4777, 0.0028, 0.6737], ["Ti", 0.5295, 0.8708, 0.7588], ["O", 0.3613, 0.5231, 0.9085], ["O", 0.6144, 0.781, 0.7821], ["Ti", 0.9594, 0.5621, 0.8662], ["O", 0.8581, 0.1463, 0.9574], ["O", 0.8144, 0.6258, 0.9603], ["Ti", 0.6776, 0.3025, 0.8869], ["Ti", 0.2032, 0.753, 0.7486], ["Ti", 0.1539, 0.4547, 0.7611], ["O", 0.1009, 0.0906, 0.9138], ["Zr", 0.9684, 0.3295, 0.9288], ["O", 0.6516, 0.7417, 0.8468], ["Zr", 0.5129, 0.0726, 0.8137], ["O", 0.1767, 0.841, 0.961], ["O", 0.6331, 0.0537, 0.749], ["O", 0.8299, 0.4336, 0.786], ["O", 0.3236, 0.9242, 0.837], ["O", 0.6467, 0.651, 0.9065], ["Ti", 0.441, 0.3298, 0.7735], ["O", 0.8672, 0.1129, 0.8982], ["Zr", 0.9112, 0.5397, 0.7066], ["O", 0.6626, 0.8282, 0.9593], ["Zr", 0.7059, 0.6975, 0.7531], ["O", 0.3764, 0.7359, 0.7357], ["Zr", 0.1642, 0.6845, 0.9319], ["O", 0.2068, 0.3892, 0.7304], ["O", 0.8175, 0.3521, 0.8572], ["O", 0.053, 0.7403, 0.7242], ["O", 0.1286, 0.3039, 0.6725], ["O", 0.5248, 0.223, 0.7808], ["Zr", 0.4783, 0.6793, 0.6988], ["O", 0.9878, 0.4589, 0.6733], ["O", 0.2839, 0.2909, 0.8796], ["O", 0.4857, 0.5102, 0.6734], ["O", 0.4924, 0.0344, 0.9599], ["O", 0.0552, 0.7835, 0.9122], ["O", 0.1545, 0.327, 0.9577], ["O", 0.5495, 0.5709, 0.7256], ["O", 0.8585, 0.3303, 0.7215], ["Zr", 0.4737, 0.6237, 0.8112], ["O", 0.8235, 0.1424, 0.6722], ["Zr", 0.2808, 0.3138, 0.9272], ["O", 0.6931, 0.4056, 0.6722], ["Zr", 0.3943, 0.9447, 0.8808], ["O", 0.3216, 0.1747, 0.956], ["O", 0.3091, 0.2569, 0.8], ["Zr", 0.0514, 0.1478, 0.8716], ["O", 0.0947, 0.3294, 0.8458], ["O", 0.7372, 0.4978, 0.7308], ["O", 0.9074, 0.68, 0.6744], ["O", 0.8782, 0.0968, 0.8398], ["O", 0.1284, 0.728, 0.7889], ["Ti", 0.2241, 0.732, 0.8269], ["Zr", 0.8315, 0.9746, 0.932], ["O", 0.3536, 0.2106, 0.6764], ["Zr", 0.9133, 0.2962, 0.8209], ["O", 0.0535, 0.5261, 0.8995], ["Ti", 0.3361, 0.2415, 0.8422], ["O", 0.3076, 0.0182, 0.9111], ["O", 0.0104, 0.3194, 0.7818], ["O", 0.7844, 0.5342, 0.8899], ["O", 0.7162, 0.1699, 0.8021], ["O", 0.6344, 0.8842, 0.9059], ["O", 0.1131, 0.3273, 0.9023], ["O", 0.6477, 0.8244, 0.6718], ["Ti", 0.9587, 0.2867, 0.6933], ["O", 0.2989, 0.5611, 0.7869], ["Zr", 0.5582, 0.4051, 0.7026], ["Zr", 0.4952, 0.7078, 0.9285], ["O", 0.3313, 0.6584, 0.6723], ["O", 0.433, 0.8772, 0.7923], ["O", 0.5314, 0.3245, 0.9076]]}, "structure_after_r2scan": {"lattice_angstrom": [[9.567, 5.524, 0.0], [-9.567, 5.524, 0.0], [0.0, 0.0, 44.407]], "sites_fractional": [["Ga", 0.0033, 0.4983, 0.6321], ["Ga", 0.1723, 0.8411, 0.6324], ["Ga", 0.9983, 0.9967, 0.6302], ["Ga", 0.1668, 0.3323, 0.6309], ["Ga", 0.3338, 0.6672, 0.6318], ["Ga", 0.3384, 0.1725, 0.633], ["Ga", 0.4998, 0.5014, 0.6323], ["Ga", 0.6654, 0.8304, 0.63], ["Ga", 0.5008, 0.0004, 0.6325], ["Ga", 0.6727, 0.3415, 0.6324], ["Ga", 0.8447, 0.6662, 0.6346], ["Ga", 0.8322, 0.1646, 0.6302], ["N", 0.1674, 0.6697, 0.6187], ["N", 0.3378, 0.0066, 0.6173], ["N", 0.1683, 0.1649, 0.618], ["N", 0.3326, 0.4991, 0.6171], ["N", 0.5005, 0.8345, 0.6169], ["N", 0.5028, 0.3365, 0.6177], ["N", 0.6738, 0.6652, 0.6188], ["N", 0.8324, 0.9987, 0.6166], ["N", 0.6678, 0.1704, 0.6184], ["N", 0.8408, 0.5026, 0.6171], ["N", 0.0028, 0.8331, 0.617], ["N", 0.0002, 0.3315, 0.6168], ["Ga", 0.1666, 0.6673, 0.5741], ["Ga", 0.3339, 0.0012, 0.5737], ["Ga", 0.1675, 0.1664, 0.5736], ["Ga", 0.3335, 0.5, 0.5734], ["Ga", 0.4997, 0.8338, 0.5733], ["Ga", 0.5002, 0.3336, 0.5738], ["Ga", 0.6684, 0.6659, 0.5742], ["Ga", 0.8332, 0.9998, 0.5728], ["Ga", 0.6662, 0.1673, 0.5739], ["Ga", 0.8345, 0.5009, 0.5736], ["Ga", 1.0, 0.8323, 0.5735], ["Ga", 0.0001, 0.3335, 0.5731], ["N", 0.0, 0.5, 0.5589], ["N", 0.1667, 0.8333, 0.5589], ["N", 0.0, 0.0, 0.5589], ["N", 0.1667, 0.3333, 0.5589], ["N", 0.3333, 0.6667, 0.5589], ["N", 0.3333, 0.1667, 0.5589], ["N", 0.5, 0.5, 0.5589], ["N", 0.6667, 0.8333, 0.5589], ["N", 0.5, 0.0, 0.5589], ["N", 0.6667, 0.3333, 0.5589], ["N", 0.8333, 0.6667, 0.5589], ["N", 0.8333, 0.1667, 0.5589], ["Ga", 0.0, 0.5, 0.5149], ["Ga", 0.1667, 0.8333, 0.5149], ["Ga", 0.0, 0.0, 0.5149], ["Ga", 0.1667, 0.3333, 0.5149], ["Ga", 0.3333, 0.6667, 0.5149], ["Ga", 0.3333, 0.1667, 0.5149], ["Ga", 0.5, 0.5, 0.5149], ["Ga", 0.6667, 0.8333, 0.5149], ["Ga", 0.5, 0.0, 0.5149], ["Ga", 0.6667, 0.3333, 0.5149], ["Ga", 0.8333, 0.6667, 0.5149], ["Ga", 0.8333, 0.1667, 0.5149], ["N", 0.1667, 0.6667, 0.5004], ["N", 0.3333, 1.0, 0.5004], ["N", 0.1667, 0.1667, 0.5004], ["N", 0.3333, 0.5, 0.5004], ["N", 0.5, 0.8333, 0.5004], ["N", 0.5, 0.3333, 0.5004], ["N", 0.6667, 0.6667, 0.5004], ["N", 0.8333, 1.0, 0.5004], ["N", 0.6667, 0.1667, 0.5004], ["N", 0.8333, 0.5, 0.5004], ["N", 0.0, 0.8333, 0.5004], ["N", 1.0, 0.3333, 0.5004], ["Ga", 0.1667, 0.6667, 0.4564], ["Ga", 0.3333, 1.0, 0.4564], ["Ga", 0.1667, 0.1667, 0.4564], ["Ga", 0.3333, 0.5, 0.4564], ["Ga", 0.5, 0.8333, 0.4564], ["Ga", 0.5, 0.3333, 0.4564], ["Ga", 0.6667, 0.6667, 0.4564], ["Ga", 0.8333, 1.0, 0.4564], ["Ga", 0.6667, 0.1667, 0.4564], ["Ga", 0.8333, 0.5, 0.4564], ["Ga", 0.0, 0.8333, 0.4564], ["Ga", 1.0, 0.3333, 0.4564], ["N", 0.0, 0.5, 0.442], ["N", 0.1667, 0.8333, 0.442], ["N", 0.0, 0.0, 0.442], ["N", 0.1667, 0.3333, 0.442], ["N", 0.3333, 0.6667, 0.442], ["N", 0.3333, 0.1667, 0.442], ["N", 0.5, 0.5, 0.442], ["N", 0.6667, 0.8333, 0.442], ["N", 0.5, 0.0, 0.442], ["N", 0.6667, 0.3333, 0.442], ["N", 0.8333, 0.6667, 0.442], ["N", 0.8333, 0.1667, 0.442], ["Ga", 0.0, 0.5, 0.3979], ["Ga", 0.1667, 0.8333, 0.3979], ["Ga", 0.0, 0.0, 0.3979], ["Ga", 0.1667, 0.3333, 0.3979], ["Ga", 0.3333, 0.6667, 0.3979], ["Ga", 0.3333, 0.1667, 0.3979], ["Ga", 0.5, 0.5, 0.3979], ["Ga", 0.6667, 0.8333, 0.3979], ["Ga", 0.5, 0.0, 0.3979], ["Ga", 0.6667, 0.3333, 0.3979], ["Ga", 0.8333, 0.6667, 0.3979], ["Ga", 0.8333, 0.1667, 0.3979], ["N", 0.1667, 0.6667, 0.3835], ["N", 0.3333, 1.0, 0.3835], ["N", 0.1667, 0.1667, 0.3835], ["N", 0.3333, 0.5, 0.3835], ["N", 0.5, 0.8333, 0.3835], ["N", 0.5, 0.3333, 0.3835], ["N", 0.6667, 0.6667, 0.3835], ["N", 0.8333, 1.0, 0.3835], ["N", 0.6667, 0.1667, 0.3835], ["N", 0.8333, 0.5, 0.3835], ["N", 0.0, 0.8333, 0.3835], ["N", 1.0, 0.3333, 0.3835], ["H", 0.3333, 1.0, 0.3605], ["H", 0.1667, 0.1667, 0.3605], ["H", 0.3333, 0.5, 0.3605], ["H", 0.5, 0.8333, 0.3605], ["H", 0.6667, 0.6667, 0.3605], ["H", 0.6667, 0.1667, 0.3605], ["H", 0.8333, 0.5, 0.3605], ["H", 0.0, 0.8333, 0.3605], ["H", 1.0, 0.3333, 0.3605], ["Ga", 0.0008, 0.5011, 0.0001], ["Ga", 0.1675, 0.8365, 0.0024], ["Ga", 0.9952, 0.9924, 0.9997], ["Ga", 0.1635, 0.3328, 0.9995], ["Ga", 0.3311, 0.6681, 0.9998], ["Ga", 0.3309, 0.1696, 0.9992], ["Ga", 0.4968, 0.4994, 0.9981], ["Ga", 0.6637, 0.831, 0.001], ["Ga", 0.4981, 0.0028, 0.0001], ["Ga", 0.6615, 0.3321, 0.0001], ["Ga", 0.8322, 0.6639, 0.0003], ["Ga", 0.8337, 0.1638, 0.9998], ["N", 0.1658, 0.6676, 0.0149], ["N", 0.3333, 0.0053, 0.015], ["N", 0.1614, 0.1637, 0.0133], ["N", 0.3313, 0.5005, 0.0135], ["N", 0.4981, 0.8355, 0.0142], ["N", 0.4952, 0.3345, 0.0147], ["N", 0.6634, 0.664, 0.0142], ["N", 0.8318, 0.9975, 0.0145], ["N", 0.6687, 0.1675, 0.0138], ["N", 0.8321, 0.4959, 0.0143], ["N", 0.9974, 0.8299, 0.0153], ["N", 0.998, 0.3326, 0.0141], ["Ga", 0.1666, 0.6665, 0.0587], ["Ga", 0.3338, 0.0015, 0.0587], ["Ga", 0.1662, 0.1662, 0.0578], ["Ga", 0.3336, 0.5001, 0.0578], ["Ga", 0.4996, 0.8338, 0.0583], ["Ga", 0.499, 0.3338, 0.0583], ["Ga", 0.6658, 0.6656, 0.0581], ["Ga", 0.8334, 0.9998, 0.0584], ["Ga", 0.6673, 0.1671, 0.0581], ["Ga", 0.8333, 0.4993, 0.0582], ["Ga", 0.9992, 0.8328, 0.0588], ["Ga", 0.9998, 0.3333, 0.0582], ["N", 0.0, 0.5, 0.0729], ["N", 0.1667, 0.8333, 0.0729], ["N", 0.0, 0.0, 0.0729], ["N", 0.1667, 0.3333, 0.0729], ["N", 0.3333, 0.6667, 0.0729], ["N", 0.3333, 0.1667, 0.0729], ["N", 0.5, 0.5, 0.0729], ["N", 0.6667, 0.8333, 0.0729], ["N", 0.5, 0.0, 0.0729], ["N", 0.6667, 0.3333, 0.0729], ["N", 0.8333, 0.6667, 0.0729], ["N", 0.8333, 0.1667, 0.0729], ["Ga", 0.0, 0.5, 0.117], ["Ga", 0.1667, 0.8333, 0.117], ["Ga", 0.0, 0.0, 0.117], ["Ga", 0.1667, 0.3333, 0.117], ["Ga", 0.3333, 0.6667, 0.117], ["Ga", 0.3333, 0.1667, 0.117], ["Ga", 0.5, 0.5, 0.117], ["Ga", 0.6667, 0.8333, 0.117], ["Ga", 0.5, 0.0, 0.117], ["Ga", 0.6667, 0.3333, 0.117], ["Ga", 0.8333, 0.6667, 0.117], ["Ga", 0.8333, 0.1667, 0.117], ["N", 0.1667, 0.6667, 0.1314], ["N", 0.3333, 1.0, 0.1314], ["N", 0.1667, 0.1667, 0.1314], ["N", 0.3333, 0.5, 0.1314], ["N", 0.5, 0.8333, 0.1314], ["N", 0.5, 0.3333, 0.1314], ["N", 0.6667, 0.6667, 0.1314], ["N", 0.8333, 1.0, 0.1314], ["N", 0.6667, 0.1667, 0.1314], ["N", 0.8333, 0.5, 0.1314], ["N", 0.0, 0.8333, 0.1314], ["N", 1.0, 0.3333, 0.1314], ["Ga", 0.1667, 0.6667, 0.1755], ["Ga", 0.3333, 1.0, 0.1755], ["Ga", 0.1667, 0.1667, 0.1755], ["Ga", 0.3333, 0.5, 0.1755], ["Ga", 0.5, 0.8333, 0.1755], ["Ga", 0.5, 0.3333, 0.1755], ["Ga", 0.6667, 0.6667, 0.1755], ["Ga", 0.8333, 1.0, 0.1755], ["Ga", 0.6667, 0.1667, 0.1755], ["Ga", 0.8333, 0.5, 0.1755], ["Ga", 0.0, 0.8333, 0.1755], ["Ga", 1.0, 0.3333, 0.1755], ["N", 0.0, 0.5, 0.1899], ["N", 0.1667, 0.8333, 0.1899], ["N", 0.0, 0.0, 0.1899], ["N", 0.1667, 0.3333, 0.1899], ["N", 0.3333, 0.6667, 0.1899], ["N", 0.3333, 0.1667, 0.1899], ["N", 0.5, 0.5, 0.1899], ["N", 0.6667, 0.8333, 0.1899], ["N", 0.5, 0.0, 0.1899], ["N", 0.6667, 0.3333, 0.1899], ["N", 0.8333, 0.6667, 0.1899], ["N", 0.8333, 0.1667, 0.1899], ["Ga", 0.0, 0.5, 0.2339], ["Ga", 0.1667, 0.8333, 0.2339], ["Ga", 0.0, 0.0, 0.2339], ["Ga", 0.1667, 0.3333, 0.2339], ["Ga", 0.3333, 0.6667, 0.2339], ["Ga", 0.3333, 0.1667, 0.2339], ["Ga", 0.5, 0.5, 0.2339], ["Ga", 0.6667, 0.8333, 0.2339], ["Ga", 0.5, 0.0, 0.2339], ["Ga", 0.6667, 0.3333, 0.2339], ["Ga", 0.8333, 0.6667, 0.2339], ["Ga", 0.8333, 0.1667, 0.2339], ["N", 0.1667, 0.6667, 0.2484], ["N", 0.3333, 1.0, 0.2484], ["N", 0.1667, 0.1667, 0.2484], ["N", 0.3333, 0.5, 0.2484], ["N", 0.5, 0.8333, 0.2484], ["N", 0.5, 0.3333, 0.2484], ["N", 0.6667, 0.6667, 0.2484], ["N", 0.8333, 1.0, 0.2484], ["N", 0.6667, 0.1667, 0.2484], ["N", 0.8333, 0.5, 0.2484], ["N", 0.0, 0.8333, 0.2484], ["N", 1.0, 0.3333, 0.2484], ["H", 0.3333, 1.0, 0.2713], ["H", 0.1667, 0.1667, 0.2713], ["H", 0.3333, 0.5, 0.2713], ["H", 0.5, 0.8333, 0.2713], ["H", 0.6667, 0.6667, 0.2713], ["H", 0.6667, 0.1667, 0.2713], ["H", 0.8333, 0.5, 0.2713], ["H", 0.0, 0.8333, 0.2713], ["H", 1.0, 0.3333, 0.2713], ["Ti", 0.0354, 0.8648, 0.6976], ["O", 0.9649, 0.9624, 0.6714], ["O", 0.7913, 0.3338, 0.9176], ["O", 0.1896, 0.8953, 0.6725], ["O", 0.4083, 0.4676, 0.84], ["Ti", 0.9228, 0.614, 0.8011], ["Zr", 0.6698, 0.5147, 0.9326], ["O", 0.0314, 0.5091, 0.9582], ["O", 0.1667, 0.0319, 0.7163], ["O", 0.8727, 0.8367, 0.7223], ["O", 0.8671, 0.8907, 0.8833], ["O", 0.4706, 0.1969, 0.8456], ["Zr", 0.2662, 0.4821, 0.8675], ["O", 0.9729, 0.9519, 0.9584], ["O", 0.0327, 0.5412, 0.8296], ["O", 0.1622, 0.0984, 0.845], ["Zr", 0.7066, 0.2672, 0.7538], ["O", 0.3822, 0.3078, 0.734], ["O", 0.5608, 0.1208, 0.9003], ["O", 0.0958, 0.559, 0.7398], ["O", 0.8713, 0.654, 0.8407], ["O", 0.8618, 0.7057, 0.7791], ["O", 0.9817, 0.1464, 0.717], ["O", 0.3328, 0.6881, 0.9583], ["O", 0.6163, 0.3257, 0.96], ["Zr", 0.3793, 0.0494, 0.7008], ["O", 0.5533, 0.2194, 0.7196], ["O", 0.5693, 0.9993, 0.8513], ["O", 0.488, 0.5013, 0.9553], ["O", 0.6488, 0.8416, 0.7277], ["O", 0.5571, 0.5267, 0.785], ["Ti", 0.1276, 0.954, 0.9312], ["Zr", 0.2027, 0.2254, 0.7072], ["Zr", 0.8156, 0.964, 0.7001], ["O", 0.3261, 0.9343, 0.7389], ["Ti", 0.7646, 0.7076, 0.8722], ["O", 0.3377, 0.667, 0.8414], ["Zr", 0.7182, 0.9572, 0.8634], ["O", 0.1388, 0.7389, 0.8626], ["O", 0.3482, 0.7845, 0.9056], ["Ti", 0.4806, 0.1625, 0.9366], ["O", 0.4852, 0.0037, 0.6733], ["Ti", 0.5359, 0.8805, 0.7574], ["O", 0.3622, 0.5332, 0.9086], ["O", 0.6182, 0.7898, 0.7822], ["Ti", 0.959, 0.5719, 0.8673], ["O", 0.8578, 0.1532, 0.9577], ["O", 0.8153, 0.6323, 0.9602], ["Ti", 0.6776, 0.3073, 0.8872], ["Ti", 0.21, 0.7564, 0.7489], ["Ti", 0.1551, 0.4531, 0.7608], ["O", 0.1041, 0.1007, 0.9138], ["Zr", 0.9694, 0.3363, 0.929], ["O", 0.6532, 0.7517, 0.8469], ["Zr", 0.5134, 0.0779, 0.8129], ["O", 0.176, 0.8477, 0.961], ["O", 0.6421, 0.0625, 0.7473], ["O", 0.8368, 0.4378, 0.7875], ["O", 0.322, 0.9281, 0.8358], ["O", 0.6473, 0.6607, 0.9066], ["Ti", 0.4465, 0.3396, 0.7737], ["O", 0.8682, 0.122, 0.8988], ["Zr", 0.9224, 0.5398, 0.7075], ["O", 0.6604, 0.8339, 0.9593], ["Zr", 0.7125, 0.7091, 0.7542], ["O", 0.3838, 0.7388, 0.7352], ["Zr", 0.1644, 0.6932, 0.9319], ["O", 0.1952, 0.3859, 0.7281], ["O", 0.8165, 0.364, 0.8572], ["O", 0.0601, 0.7431, 0.7245], ["O", 0.1349, 0.3007, 0.6719], ["O", 0.53, 0.2328, 0.7806], ["Zr", 0.4861, 0.6796, 0.6987], ["O", 0.9954, 0.4597, 0.6737], ["O", 0.2858, 0.2998, 0.8795], ["O", 0.4875, 0.5078, 0.6737], ["O", 0.4916, 0.0385, 0.9599], ["O", 0.0566, 0.794, 0.9123], ["O", 0.1555, 0.333, 0.9578], ["O", 0.572, 0.5782, 0.725], ["O", 0.8713, 0.3311, 0.7224], ["Zr", 0.4765, 0.6313, 0.811], ["O", 0.8334, 0.1457, 0.6726], ["Zr", 0.2821, 0.3222, 0.9273], ["O", 0.6945, 0.4027, 0.6716], ["Zr", 0.389, 0.954, 0.8798], ["O", 0.3228, 0.1808, 0.9562], ["O", 0.3118, 0.266, 0.7997], ["Zr", 0.0508, 0.1574, 0.8718], ["O", 0.0955, 0.3388, 0.8457], ["O", 0.7443, 0.4799, 0.7313], ["O", 0.9114, 0.6788, 0.675], ["O", 0.8772, 0.1071, 0.8405], ["O", 0.1316, 0.7308, 0.789], ["Ti", 0.2199, 0.7343, 0.8275], ["Zr", 0.8286, 0.9809, 0.9323], ["O", 0.3583, 0.2098, 0.6762], ["Zr", 0.9125, 0.3055, 0.8207], ["O", 0.0513, 0.5342, 0.9002], ["Ti", 0.3335, 0.2463, 0.8418], ["O", 0.3085, 0.0286, 0.9112], ["O", 0.0125, 0.3229, 0.7825], ["O", 0.7882, 0.5473, 0.8907], ["O", 0.7168, 0.1755, 0.802], ["O", 0.635, 0.8942, 0.9059], ["O", 0.1152, 0.3375, 0.9023], ["O", 0.6537, 0.8236, 0.6717], ["Ti", 0.972, 0.2889, 0.6944], ["O", 0.3054, 0.5592, 0.7851], ["Zr", 0.5656, 0.4047, 0.7024], ["Zr", 0.4933, 0.7189, 0.9281], ["O", 0.3412, 0.6629, 0.6723], ["O", 0.4404, 0.8874, 0.791], ["O", 0.5346, 0.3323, 0.9075]]}, "definitions": "The barrier for holes is the channel's valence edge less the insulator's, and that for electrons is the insulator's conduction edge less the channel's. By our own rule, the glass's valence edge passes over one filled level for every 20 anions, which in oxides usually puts it 0.2 to 0.7 eV under the highest, and with nitrogen can put it further. Its conduction edge passes over up to as many empty levels that are spread over fewer than ten atoms.", "run_times": ["r²SCAN and HSE06 on the channel's crystal (4 atoms): 11 s on 16 vCPUs (Intel Xeon).", "melt, quench and vibrations of the glass with PET-MAD, 6 runs (105 atoms): 2,204 to 2,506 s each on 4 vCPUs (AMD EPYC).", "r²SCAN relaxation of the glass in the DFT code, 6 runs (105 atoms): 229 to 558 s each on 16 vCPUs (AMD EPYC).", "levels of the glass in the DFT code, once with HSE06 and twice with dielectric-dependent PBE0, 6 runs (105 atoms): 241 to 384 s each on 16 vCPUs (AMD EPYC).", "melt and quench of the insulator on the channel with PET-MAD, 10 runs (282 atoms): 758 to 1,678 s each on 16 vCPUs (AMD EPYC, Intel Xeon).", "r²SCAN relaxation of the stack in the DFT code, 10 runs (372 atoms): 337 to 527 s each on 16 vCPUs (AMD EPYC, Intel Xeon)."]}